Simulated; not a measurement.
{"property": "core-level binding energies and their shifts (XPS)", "surface": "bare Al(111)", "species": "What this step leaves on the surface.", "step": "Further dissociation, on bare Al(111): first AlMe₃ monomer dissociates at its bond to Me; and in this step the fragment gives Me to the face", "equation": "AlMe₂* → AlMe* + Me*", "notation": "A star marks what is bound to the surface. Me is methyl.", "molecules": ["AlMe₃, trimethylaluminium (TMA)"], "structure_from": "r²SCAN+rVV10 in our DFT code relaxed it, after a search with a learned potential. In that functional the step's energy is +0.17 eV, where a negative one is downhill. That doesn't show that the step occurs, and the product may have lower forms.", "series": ["Core levels after a step on several surfaces: first AlMe₃ monomer dissociates at its bond to Me; and in this step the fragment gives Me to the face, changing the surface", "Core levels after a step on bare Al(111): AlMe₃ monomer loses one Me after another, the first as it arrives from the gas, changing the number of ligands already lost"], "slab": "The slab was cut from the bulk crystal, with 4 atomic layers. The lowest 2 are held at the bulk's places. Here its cell has 65 Al, 3 C and 9 H in all, on 1.10 nm², which makes 0.91 of the added species per nm².", "definition": "A binding energy is the energy that takes one electron out of that atom's core shell, with the other electrons relaxed and the nuclei held, as in the main line of an X-ray photoelectron spectrum (XPS). It counts from the Fermi level. For a shift from a gas, the clean face's work function is added. A shift is this line less the other, so that a positive one is a higher binding energy. Its initial-state part is the change in the depth of the shell's Kohn–Sham level without a hole, and its final-state part is the rest, which is negative where the hole is better screened. Satellites, multiplets and vibrations are left out.", "method": "Plane-wave PAW DFT in VASP 6.6.1, in r²SCAN, RPBE and PBEsol, all on that one structure, with a cutoff of 450 eV, real-space projectors, Gaussian smearing of 0.15 eV, a Γ-centred 3×3 mesh, and the Coulomb kernel cut off across the vacuum. The PAW files are Al_GW, C and H. Each energy is the difference of two self-consistent total energies, with and without the hole (ΔSCF). The hole is spherical and has no spin, and the rest of the core is frozen. The runs have no spin. The electron goes to the Fermi level. Our own classical correction, for a charge and its mirror image with the calculated dipole, takes out the repulsion of the hole's periodic images. Charges are Bader's, from critic2, and count the hole's own. They're only a rough guide to a shift, since a hole makes its atom's basin swell, and the border between two atoms of one element moves easily. So a species' gain of Bader electrons overstates what the hole draws from the slab, most of all where its atom is bonded to the surface. A bond here is a distance within about 0.4 Å of the sum of two covalent radii. For H that is 0.3 Å, so a line's fragment may be named without an H that bridges to the surface.", "scale": "The calculation gives only differences, so each functional is made to match one measured line of each element, which no shift depends on: Al 2p3/2 at 72.7 eV from the Fermi level in aluminium (as given by Preobrajenski et al., 2021); C 1s at 290.84 eV in CH4 gas (as given by Wang and Chong, 2025).", "known_errors": "Our lab check was on faces of metals, clean and with atoms or small molecules. r²SCAN missed 19 measured shifts of the substrate's own top atoms by 0.07 eV on average, or 20% of their mean size (RPBE by 0.06 eV and PBEsol by 0.06 eV), and by 0.1 at most, and had the right sign in 15 of the 15 of 0.2 eV or more. It missed 34 binding energies by 0.20 eV on average, or 0.05% (RPBE by 0.26 eV and PBEsol by 0.27 eV), and by 0.7 at most. In a change of those from one species or surface to another it missed by 0.29 eV, or 23% of the changes' mean size. That met our own marks. It had no case like this one, with such a species on this sort of substrate, so these values' errors may be larger. On the molecules by which we chose the PAW files, r²SCAN's shifts differed on average from those of all-electron PySCF, whose whole core relaxes, by 0.15 eV for Al (6%; 6 molecules; 0.09 eV in the final-state part alone) and 0.05 eV for C (1%; 10 molecules; 0.03 eV in the final-state part alone). In tests on Al, Cu or Ru, a line moved by 0.02 eV on average and 0.07 at most with the holes twice as far apart, at the same coverage (6 holes, in PBEsol); by 0.01 eV on average and 0.02 at most with a finer k-mesh (6 holes, in PBEsol); by 0.04 eV on average and 0.14 at most with a cutoff of 600 eV and exact projectors (6 holes, in r²SCAN). At the top of a tall species the holes' distance moved one by 0.11 eV. No thicker slab of a metal was tested. No shift of a surface species from a free molecule was checked against measurements, and such a one also has the error of the face's vacuum level. The lines are for this coverage, and include the field of the species in the other cells. In three PBEsol tests outside metals, a quarter of the coverage moved a line by 0.14 to 0.37 eV, or 14 to 27% of the species' change to the vacuum level. A line also depends on its structure: bonds 0.02 Å shorter moved one molecule's Hf 4f by 0.22 eV.", "substrate": {"about": "Its own lines are of a hole in a supercell of 64 atoms of the bulk crystal, at the slab's calculated lattice. The scales' crystals have lattices of their own, so even a pure metal's line can differ a little from the one that sets its scale.", "binding_energy_eV": {"Al 2p3/2": {"r²SCAN": 72.65, "RPBE": 72.64, "PBEsol": 72.64}}, "clean_face's_work_function_eV": {"r²SCAN": 4.07, "RPBE": 3.97, "PBEsol": 4.1}, "work_function_with_the_species_in_r²SCAN_eV": 4.11}, "lines": [{"line": "Al 2p3/2", "atom": "Al1", "which_is": "Al in CH3Al, bonded to C, and to 3 Al of the surface", "atoms_like_it_with_itself": 1, "bond_lengths_ang": {"C": [1.95], "surface Al": [2.61, 2.61, 2.62]}, "height_over_the_clean_face's_outermost_heavy_atom_ang": 1.9, "binding_energy_eV": {"r²SCAN": 72.43, "RPBE": 72.48, "PBEsol": 72.54}, "shifts": [{"from": "the substrate's own line", "eV": {"r²SCAN": -0.22, "RPBE": -0.16, "PBEsol": -0.1}, "initial-state_part_in_r²SCAN_eV": -0.2, "final-state_part_in_r²SCAN_eV": -0.02}, {"from": "free AlMe3's Al bonded to 3 C", "eV": {"r²SCAN": -2.84, "RPBE": -2.83, "PBEsol": -2.68}, "initial-state_part_in_r²SCAN_eV": 1.01, "final-state_part_in_r²SCAN_eV": -3.85}], "in_r²SCAN": {"bader_charge_without_and_with_the_hole_e": [0.88, -0.52], "species'_gain_of_bader_electrons_with_the_hole": 2.23, "correction_for_the_hole's_images_already_included_eV": 0.0}}, {"line": "C 1s", "atom": "C2", "which_is": "C in CH3, bonded to 3 H, and to Al of the surface", "atoms_like_it_with_itself": 2, "bond_lengths_ang": {"H": [1.09, 1.09, 1.09], "surface Al": [2.01]}, "height_over_the_clean_face's_outermost_heavy_atom_ang": 2.6, "binding_energy_eV": {"r²SCAN": 283.09, "RPBE": 283.16, "PBEsol": 283.23}, "shifts": [{"from": "free AlMe3's C bonded to 3 H and Al", "eV": {"r²SCAN": -2.29, "RPBE": -2.32, "PBEsol": -2.21}, "initial-state_part_in_r²SCAN_eV": 0.29, "final-state_part_in_r²SCAN_eV": -2.58}], "in_r²SCAN": {"bader_charge_without_and_with_the_hole_e": [-0.76, -1.35], "species'_gain_of_bader_electrons_with_the_hole": 0.62, "correction_for_the_hole's_images_already_included_eV": -0.03}}, {"line": "C 1s", "atom": "C3", "which_is": "C in CH3Al, bonded to 3 H and Al", "atoms_like_it_with_itself": 1, "bond_lengths_ang": {"H": [1.09, 1.09, 1.09], "Al": [1.95]}, "height_over_the_clean_face's_outermost_heavy_atom_ang": 3.9, "binding_energy_eV": {"r²SCAN": 283.69, "RPBE": 283.74, "PBEsol": 283.81}, "shifts": [{"from": "free AlMe3's C bonded to 3 H and Al", "eV": {"r²SCAN": -1.69, "RPBE": -1.73, "PBEsol": -1.63}, "initial-state_part_in_r²SCAN_eV": 0.54, "final-state_part_in_r²SCAN_eV": -2.23}], "in_r²SCAN": {"bader_charge_without_and_with_the_hole_e": [-0.79, -1.36], "species'_gain_of_bader_electrons_with_the_hole": 1.2, "correction_for_the_hole's_images_already_included_eV": -0.13}}, {"line": "Al 2p3/2", "atom": "Al4", "which_is": "surface Al bonded to 6 Al, and to C of the species", "atoms_like_it_with_itself": 2, "bond_lengths_ang": {"Al": [2.87, 2.87, 2.89, 2.9, 2.91, 2.91], "species C": [2.01]}, "height_over_the_clean_face's_outermost_heavy_atom_ang": 0.6, "binding_energy_eV": {"r²SCAN": 72.61, "RPBE": 72.65, "PBEsol": 72.66}, "shifts": [{"from": "the substrate's own line", "eV": {"r²SCAN": -0.04, "RPBE": 0.01, "PBEsol": 0.02}, "initial-state_part_in_r²SCAN_eV": -0.12, "final-state_part_in_r²SCAN_eV": 0.08}], "in_r²SCAN": {"bader_charge_without_and_with_the_hole_e": [1.02, -0.19], "correction_for_the_hole's_images_already_included_eV": 0.0}}, {"line": "Al 2p3/2", "atom": "Al5", "which_is": "surface Al bonded to 9 Al, and to Al of the species", "atoms_like_it_with_itself": 3, "bond_lengths_ang": {"Al": "2.76 to 2.99", "species Al": [2.61]}, "height_over_the_clean_face's_outermost_heavy_atom_ang": 0.0, "binding_energy_eV": {"r²SCAN": 72.42, "RPBE": 72.48, "PBEsol": 72.5}, "shifts": [{"from": "the substrate's own line", "eV": {"r²SCAN": -0.23, "RPBE": -0.17, "PBEsol": -0.14}, "initial-state_part_in_r²SCAN_eV": -0.22, "final-state_part_in_r²SCAN_eV": -0.01}], "in_r²SCAN": {"bader_charge_without_and_with_the_hole_e": [-0.13, -1.74], "correction_for_the_hole's_images_already_included_eV": 0.0}}], "agreement_of_the_functionals": {"shifts_whose_sign_they_agree_on": 5, "shifts_whose_sign_they_disagree_on": 0, "other_shifts_within_0.1_eV_of_zero_in_one_or_more": 1, "their_mean_span": "0.11 eV, or 9% of the shifts' mean size"}, "clean_face's_top_atoms'_binding_energies_in_r²SCAN_eV": ["Al bonded to 9 Al, 0.0 Å deep: 72.58", "Al bonded to 12 Al, 2.3 Å deep: 72.63"], "structure": {"about": "In Å, with z along the outward normal. The atoms with lines are numbered, and the rest of the species and the slab's nearest atoms follow.", "cell_ang": [[11.281, 0.0, 0.0], [-5.641, 9.77, 0.0], [0.0, 0.0, 22.0]], "atoms": ["Al1 0.00 0.00 0.00", "C2 -2.97 1.76 0.62", "C3 0.01 0.02 1.95", "Al4 -2.83 1.67 -1.38", "Al5 -1.49 -0.83 -1.98", "H -3.08 0.76 1.06", "H -3.84 2.34 0.91", "H -2.09 2.23 1.07", "H 0.14 1.03 2.33", "H 0.81 -0.61 2.34", "H -0.94 -0.36 2.35", "C 0.02 -3.42 0.64", "H 0.00 -4.48 0.92", "H 0.93 -2.98 1.07", "H -0.84 -2.94 1.10", "Al 0.01 -3.24 -1.36", "Al 1.50 -0.83 -1.96", "Al 0.01 1.74 -1.96", "Al -4.25 -0.78 -1.99", "Al -1.37 -2.44 -4.23", "Al -2.82 0.06 -4.23", "Al -2.82 -3.26 -1.99", "Al 0.01 0.03 -4.20", "Al -4.22 4.11 -2.02", "Al -5.63 1.65 -1.99", "Al -1.41 4.11 -1.99", "Al -4.19 2.45 -4.24", "Al -1.43 2.44 -4.23", "Al -1.40 -5.67 -2.00"]}, "run_times": ["the ground state of a slab in VASP, in PBEsol and then RPBE and then r²SCAN (77 atoms): 464 s on 16 vCPUs (AMD EPYC).", "a core hole of a slab in VASP, in PBEsol and then RPBE and then r²SCAN, 5 runs (77 atoms): 477 to 584 s each on 16 vCPUs (AMD EPYC)."]}